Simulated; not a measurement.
{"formula": "La3RhIn3Ge2", "space_group": "P-62m", "property": "electric field gradients and quadrupole couplings", "method": {"name": "r²SCAN", "program": "dft", "known_error": "In our tests on 74 crystals, 83 quadrupole couplings of various elements lay typically 10% from the measured ones, and within 25% four times in five, though small ones can be far off."}, "notes": ["The gradients are for atoms at rest. Vzz is the tensor's principal value of largest size. A coupling is the size of eQVzz/h, for the isotope's tabulated quadrupole moment Q (Stone, IAEA, INDC(NDS)-0833, 2021).", "Spin–orbit coupling is left out, which can move the gradients at and beside In. In our tests it moved some heavy elements' by next to nothing, and Bi's in Bi₂Se₃ by over half."], "caution": "Some of these results are doubtful; see the notes after them.", "values": {"sites": {"La": {"Vzz_1e21_V_per_m2": -2.86, "asymmetry": 0.47, "isotope": "139La", "quadrupole_coupling_size_MHz": 14.3, "highest_NQR_line_MHz": 2.98}, "Rh": {"Vzz_1e21_V_per_m2": 4.21, "asymmetry": 0.0}, "In": {"Vzz_1e21_V_per_m2": -15.7, "asymmetry": 0.16, "Vzz_axis": "along c", "isotope": "115In", "quadrupole_coupling_size_MHz": 293, "highest_NQR_line_MHz": 48.8}, "Ge": {"Vzz_1e21_V_per_m2": -12.9, "asymmetry": 0.0, "isotope": "73Ge", "quadrupole_coupling_size_MHz": 61.0, "highest_NQR_line_MHz": 10.2}}}, "structure": {"cell": {"a": 7.539, "c": 4.501}, "sites": [["La", "3f", 0.4048, 0, 0], ["Rh", "1a", 0, 0, 0], ["In", "3g", 0.7649, 0, 0.5], ["Ge", "2d", "1/3", "2/3", 0.5]], "relaxed_in": "r²SCAN", "starting_structure": "a calculated one from the Alexandria database"}, "ground_state": {"method": "r²SCAN", "program": "dft", "energy_above_hull_meV_per_atom": 0, "magnetic_order": "none"}, "notes_on_the_results": {"notes": ["By Löwdin's projections, In's p orbital along the axis of Vzz holds 0.86 electrons, and the two across it 0.62 each on average. These counts move charge from anions to cations, so they compare only between sites with like neighbours, and to about 0.03 electron. In our tests such counts followed large changes of a gradient, but not always those of about 10%.", "At La, Rh and Ge, a coarser mesh of k-points may change the gradient by up to a quarter, or by 0.04 × 10²¹ V/m² where it is small."]}, "run_times": {"this_property": ["r²SCAN single point with electric field gradients (9 atoms, 2,178 k-points): 25 s on 16 vCPUs (AMD EPYC).", "r²SCAN single point with electric field gradients (9 atoms, 1,134 k-points): 48 s on 4 vCPUs (AMD EPYC).", "r²SCAN single point (9 atoms, 539 k-points): 37 s on 4 vCPUs (AMD EPYC).", "Together these used 12 vCPU-minutes."]}}